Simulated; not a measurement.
{"formula": "Ba4Mg3Zn", "space_group": "P4/mmm", "property": "orbital make-up of the electronic states", "method": {"name": "r²SCAN, with Löwdin's projections of the states", "program": "our DFT code", "known_error": "In our tests on 61 crystals, our DFT code and VASP agreed within 0.05 eV on a centre and 1 point on a share nine times in ten, but another choice of orbitals often changes a share by 10 to 60% of itself, and typically moves a centre by 0.1 eV, or by 0.3 for an early metal's d and 0.7 for a metal's p."}, "notes": ["Our DFT code projects the states on free atoms' orbitals, made orthogonal by Löwdin's method, and our own script averages over energy, so counts and shares are approximate.", "A shell's centre is the mean energy of the middle 80% of its filled states, over all its element's atoms, and its marks are the means around their 10% and 90% points. Its count includes its share of the bonds, so a formally empty shell has one too.", "In our tests against measurement (in arXiv:1505.05245 and arXiv:2007.11150), r²SCAN put the d states of Zn and Cd 1.6 to 3.2 eV too high.", "Energies are from the Fermi level, and states are counted down to −17 eV. A shell may have gaps between its marks, so its centre is a mean and needn't be a level. Weight in a distant band can pull a mark far out, and the centre too.", "Densities of states are of both spins, and are converged to about 5%, except beside narrow peaks and in dips. Those at the Fermi level are averaged over about 0.1 eV, so beside a steep edge they take in its tail.", "The rest of the states lies in shells that aren't named, such as most elements' outer s, or in no orbital, as between the atoms. Most metals' empty p shells aren't projected on, so their neighbours' counts and shares take in part of that weight.", "The empty d shell of Ba is projected on for the shares, and not for the counts.", "The d shell of Ba is wide enough to take in part of the neighbours' states, so its weight at the Fermi level can be too high.", "These states are calculated without spin–orbit coupling, which would split Ba 5p."], "structure": {"cell": {"a": 4.254, "c": 17.586}, "sites": [["Ba", "2g", 0, 0, 0.1284], ["Ba", "2g", 0, 0, 0.3895], ["Mg", "1c", 0.5, 0.5, 0], ["Mg", "2h", 0.5, 0.5, 0.257], ["Zn", "1d", 0.5, 0.5, 0.5]], "relaxed_in": "r²SCAN", "starting_structure": "a calculated one from the Alexandria database"}, "values": {"filled_shells": {"Ba 5p": {"electrons_per_atom": 6.0, "centre_eV": -14.21, "lower_mark_eV": -14.4, "upper_mark_eV": -14.0}, "Zn 3d": {"electrons_per_atom": 10.0, "centre_eV": -7.15, "lower_mark_eV": -7.2, "upper_mark_eV": -7.1}}, "states_at_the_fermi_level_per_eV_per_atom": 0.77, "mean_states_per_eV_per_atom_in_ranges_from_the_fermi_level": {"−1.5 to 0 eV": 0.66, "−0.3 to 0 eV": 0.98, "0 to 0.3 eV": 0.77, "0 to 1.5 eV": 0.75}, "shares_at_the_fermi_level_percent": {"Ba 5d": 66, "the rest": 34}, "states_at_the_fermi_level_per_eV_per_atom_of_its_element": {"Ba 5d": 1.01, "Zn 3d": 0.005}}, "ground_state": {"method": "r²SCAN", "program": "our DFT code", "energy_above_hull_meV_per_atom": 36, "magnetic_order": "none"}, "notes_on_the_results": {"notes": ["Within 1.5 eV of the Fermi level the density of states, per eV and atom and averaged over about 0.1 eV, is highest (1.21) at −0.40 eV. It stays above half of that from −0.83 to +0.93 eV. Within 1.5 eV of the Fermi level it is lowest (0.14) at the lower end of that range."]}, "run_times": {"this_property": ["Our DFT code, r²SCAN single point with density of states, 2 runs (8 atoms, 192 k-points, 1,024-point k-mesh for the density of states): 15 to 24 s each on 16 vCPUs.", "Of these, the runs added for the analysis of the shells (methods run: r²SCAN) used 4.0 vCPU-minutes.", "Of these, the runs added for the analysis of the Fermi level (methods run: r²SCAN) used 6.4 vCPU-minutes.", "A calculation may also rest on runs that weren't added for it."]}}